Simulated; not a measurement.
{"formula": "CoNiCuGe2", "space_group": "Pmma", "property": "plasma frequency and Fermi velocity", "method": {"name": "r²SCAN", "program": "The DFT code and BoltzTraP2 26.3.1", "known_error": "In our tests on 28 metals, its plasma frequencies missed the measured ones by 13% in the median and were mostly too high, most of all in the magnets Fe and FeSn, at 1.7 and 2.6 times the measured."}, "notes": ["BoltzTraP2 interpolated the bands from 2464 irreducible k-points. The sums over the Fermi surface are at 300 K, without spin–orbit coupling. The plasma frequency is Drude's, unscreened. All electrons are taken to have one mean free path λ, which isn't calculated. Correlations that make electrons heavier are left out.", "These are the figures of the magnetic order that is given, and can change much with that order.", "The remaining notes are on the crystal's structure and ground state.", "r²SCAN puts the magnetic metals Cr, Fe and Co too low in energy beside many of their compounds, so one that has been made can seem unstable, most of all where that element is among its competing phases."], "caution": "The crystal's structure or ground state is in some doubt; see the notes after the results.", "values": {"plasma_frequency_eV": 3.24, "rms_fermi_velocity_1e5_m_per_s": 3.43, "resistivity_times_mean_free_path_1e-16_ohm_m2": 18.0, "lowest_plasma_frequency_eV": 2.64, "highest_plasma_frequency_eV": 3.55, "resistivity_times_mean_free_path_along_best_axis_1e-16_ohm_m2": 15.6, "resistivity_times_mean_free_path_along_worst_axis_1e-16_ohm_m2": 25.0}, "structure": {"cell": {"a": 5.001, "b": 3.825, "c": 6.65}, "sites": [["Co", "2a", 0, 0, 0], ["Ni", "2e", 0.25, 0, 0.3355], ["Cu", "2d", 0, 0.5, 0.5], ["Ge", "2e", 0.25, 0, 0.6927], ["Ge", "2f", 0.25, 0.5, 0.1163]], "relaxed_in": "r²SCAN", "starting_structure": "a calculated one, made by putting other elements into a structure from the Materials Project or the Crystallography Open Database and relaxing it with the learned potential PET-OMat"}, "ground_state": {"method": "r²SCAN", "program": "dft", "energy_above_hull_meV_per_atom": 24, "magnetic_order": "antiferromagnetic"}, "notes_on_the_results": {"notes": ["The plasma frequency is 3.55 eV along a, 3.44 along b and 2.64 along c, with a root mean square of 3.24. On their own k-mesh, these sums have 0.43 states per eV and atom at the Fermi level.", "The resistivity times λ is 15.6 × 10⁻¹⁶ Ω m² along a, 16.0 along b and 25.0 along c, with a harmonic mean of 18.0.", "The remaining notes are on the crystal's structure and ground state.", "DFT often gives a metal weak moments that the real one lacks, so this one's may not be real."]}, "run_times": {"this_property": ["r²SCAN single point with band energies, 19 runs (20 atoms, 360 k-points, spin-polarised): from 53 s (bands at 60 k-points) to 2.8 min (bands at 320 k-points) on 16 vCPUs (AMD EPYC), summing to 37 min.", "BoltzTraP2, band interpolation and Boltzmann transport, 5 runs (20 atoms, 16 bands): from 7 s (60 irreducible k-points) to 57 s (2,464 irreducible k-points) on 4 vCPUs (Intel Xeon), summing to 1.7 min.", "Together these used 10 vCPU-hours."]}}